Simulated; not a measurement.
{"formula": "RbLiPuO3", "space_group": "P2_1/m", "property": "relaxed structure and formation energy", "method": {"name": "r²SCAN", "program": "dft", "known_error": "On compounds of Pa to Cm in our tests, with or without rVV10, it missed over 50 measured formation enthalpies by 0.07 to 0.08 eV per atom and 147 volumes by 2.2% on average."}, "notes": ["A learned potential took the relaxation's first steps, and DFT finished it. No distortion of lower symmetry was looked for, except any that an order of spins or orbitals brings, so the crystal may be unstable against one.", "The values with spin–orbit coupling rest on a further run, with no atom moved and the spins started along c. All the others leave it out. With Pa to Cm we haven't tested the coupling's effect on the formation energy against measurement, and it can differ much between functionals and between programs.", "The hull is built from a list of measured and predicted phases of these elements, in the same method. Most of those were relaxed by a learned potential and then loosely by DFT, which in a few left the potential's cell as it was.", "In our tests the cohesive energies of Th to Cm missed by up to 1 eV per atom.", "The density takes Pu's mass number as 244.", "A label such as O1 counts that element's sites, in the structure's order.", "The formation energy is relative to bcc Rb, bcc Li, distorted δ-Pu (not its usual form, antiferromagnetic in r²SCAN, unlike the real metal) and O₂ molecules.", "Our list of phases has no other structure of this formula, so none was compared.", "A partly filled 5f shell has several states in r²SCAN, and a calculation can end in one that is up to 0.1 eV per atom above the lowest, with another gap and another ranking of the magnetic orders.", "The moments on plutonium are the spins alone, without the orbital moment, which opposes the spin and is usually as large or larger. The real moments on plutonium, and their order, may be quite different, or they may vanish.", "Plutonium has no stable isotope, so this crystal is radioactive.", "With spin–orbit coupling a gap in r²SCAN is usually too narrow, so it needn't be nearer the real one than the gap without.", "r²SCAN can choose the wrong magnetic order, or give one to a crystal that really has none."], "caution": "Some of these results are doubtful; see the notes after them.", "values": {"formation_energy_eV_per_atom": -2.624, "energy_above_hull_meV_per_atom": 19, "cohesive_energy_eV_per_atom": 4.97, "band_gap_eV": 0.8, "gap_is_direct": false, "least_direct_gap_eV": 0.95, "density_g_per_cm3": 6.31, "volume_Å3_per_atom": 16.86, "magnetic_order": "ferromagnetic", "kind_of_order_is_decided_in_this_method": false, "net_moment_μB_per_formula_unit": 4.0, "formation_energy_with_spin_orbit_eV_per_atom": -2.644, "band_gap_with_spin_orbit_eV": 0.69, "dimensions_of_bonding": 3, "is_polar": false, "nearest_neighbours_Å": {"Li–O": 1.9, "Pu–O": 2.12, "Rb–O": 2.98}, "neighbours": {"Rb": "7 O at 2.98 to 3.18 Å and 1 Li at 3.12 Å [1 more O at 3.65 Å]", "Li": "4 O (1 at 1.90, 1 at 1.93 and 2 at 1.99 Å) [LiO₄, with angles of 97, 106, 126 and 127°]", "Pu": "6 O at 2.12 to 2.34 Å [PuO₆ octahedron, uneven bonds, angles 77 to 106°]", "O1": "3 Li (1 at 1.90 and 2 at 1.99 Å), 1 Pu at 2.12 Å and 2 Rb at 3.04 Å", "O2": "1 Li at 1.93 Å, 2 Pu at 2.24 Å and 3 Rb (1 at 2.98 and 2 at 3.18 Å)", "O3": "3 Pu (1 at 2.27 and 2 at 2.34 Å) and 2 Rb at 3.05 Å"}, "shortest_distances_of_other_pairs_Å": {"Li–Li": 2.35, "Li–Pu": 2.88, "Rb–Rb": 3.56, "Pu–Pu": 3.56, "Rb–Pu": 3.92}, "lowest_mixture_of_other_formulas": [{"formula": "Rb2Li2PuO4", "space_group": "C2/m", "share_of_atoms": 0.75, "formation_energy_eV_per_atom": -2.329, "structure_is_from": "Alexandria"}, {"formula": "PuO2", "space_group": "Fm-3m", "share_of_atoms": 0.25, "formation_energy_eV_per_atom": -3.581, "structure_is_from": "the Materials Project"}], "energy_above_that_mixture_meV_per_atom": 19}, "structure": {"cell": {"a": 7.743, "b": 3.559, "c": 7.709, "beta": 107.8}, "sites": [["Rb", "2e", 0.245, 0.25, 0.2909], ["Li", "2e", 0.906, 0.25, 0.4286], ["Pu", "2e", 0.3411, 0.25, 0.8205], ["O", "2e", 0.0603, 0.25, 0.6729], ["O", "2e", 0.6436, 0.25, 0.3497], ["O", "2e", 0.6419, 0.25, 0.9775]], "relaxed_in": "r²SCAN", "before_relaxation": {"source": "a calculated one from the Alexandria database", "space_group": "P2_1/m", "cell": {"a": 7.808, "b": 3.546, "c": 7.833, "beta": 108.51}, "sites": [["Rb", "2e", 0.2422, 0.25, 0.2862], ["Li", "2e", 0.9053, 0.25, 0.4275], ["Pu", "2e", 0.3437, 0.25, 0.8225], ["O", "2e", 0.0614, 0.25, 0.6756], ["O", "2e", 0.6405, 0.25, 0.3457], ["O", "2e", 0.6424, 0.25, 0.9799]]}}, "notes_on_the_results": {"notes": ["Through its 4 O, Li shares edges with 2 Li and 2 Pu, and corners with 2 Li (Li–O–Li 127°) and 1 Pu. Through its 6 O, Pu shares edges with 2 Li and 4 Pu, and a corner with 1 Li. That count leaves out Rb.", "The magnetic order is undecided, since the lowest states are too close to rank with confidence.", "The band gap is indirect, from the zone-boundary point k = (0, 0, 0.5) to a point near k = (0.5, 0.24, −0.5). Both edges of the gap belong to the majority spin. The least direct gap within one spin lies at the zone-boundary point k = (0, 0, 0.5). r²SCAN puts the filled 5f levels of plutonium too high and the empty ones too low, so the real gap may be much wider than r²SCAN's, as it was by 1.5 to 2 eV in our tests of three dioxides. Here k is in the reciprocal axes of the conventional cell."]}, "run_times": {"relaxation_and_ground_state": ["The learned potential PET-OMat, first guess at the structure, which DFT may not use (12 atoms): 11 s on 4 vCPUs (Intel Xeon).", "r²SCAN single point, 6 runs (12 atoms, spin-polarised): from 38 s (48 k-points) to 56 s (100 k-points, light settings) on 4 vCPUs (AMD EPYC), summing to 4.5 min.", "r²SCAN single point, 13 runs (spin-polarised): from 10 s (24 atoms, 48 k-points, light settings) to 6.7 min (48 atoms, 60 k-points) on 16 vCPUs, summing to 13 min.", "r²SCAN relaxation, 2 runs (spin-polarised): 55 s (12 atoms, 100 k-points, 8 steps) and 10 min (48 atoms, 60 k-points, 6 steps) on 16 vCPUs (AMD EPYC).", "r²SCAN single point with band energies, 3 runs (12 atoms, spin-polarised): from 15 s (72 k-points, bands at 20 k-points) to 41 s (240 k-points, bands at 188 k-points) on 16 vCPUs, summing to 94 s.", "r²SCAN+SOC single point with band energies, 2 runs (12 atoms, 72 k-points): 1.8 min (bands at 20 k-points) and 5.0 min (with a search for the band edges over many further k-points) on 16 vCPUs.", "Together these used 8.9 vCPU-hours."]}}